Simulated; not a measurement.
{"formula": "MnF2", "space_group": "P4_2/mnm", "property": "the electronic and static permittivities, Born charges and optical vibrations at Γ", "method": {"name": "the dielectric response, starting from the crystal as relaxed in HSE06+D3", "program": "our DFT code", "run_in": "HSE06+D3", "as_run": ["Our DFT code calculated the response to a field and the vibrations at Γ by perturbation theory in HSE06+D3, for the relaxed crystal, in its magnetic order. The force constants come from a coarser k-mesh than usual, on which soft polar vibrations come out too soft."], "by_quantity": ["birefringence: HSE06+D3, of the electrons alone, at long wavelengths; in size", "refractive index: HSE06+D3, of the electrons alone, at long wavelengths"], "in_general": "Perturbation theory gives the electronic permittivity and, except in most magnets, the Born charges. Where it can't take the ground state's functional, another stands in. Harmonic vibrations give the ions' part. Against measurements, r²SCAN's electronic permittivity was typically 5% off (HSE06's 2%), at worst 31% high or 66% low, and the top frequency 3%. Across 120 crystals, r²SCAN's static permittivity was typically 4% off below 20, and 21% above. Our DFT code gives the electrons' response and force constants. A repeat uses VASP. Our own scripts take slopes where runs give only forces or Berry phases, impose symmetry and sum rules, find the modes, and apply Gonze and Lee's formulas."}, "notes": ["Our DFT code calculated the response to a field and the vibrations at Γ by perturbation theory in HSE06+D3, for the relaxed crystal, in its magnetic order. The force constants come from a coarser k-mesh than usual, on which soft polar vibrations come out too soft."], "caution": "Some of these results are doubtful; see the notes after them.", "structure": {"cell": {"a": 4.856, "c": 3.296}, "sites": [["Mn", "2a", 0, 0, 0], ["F", "4f", 0.3042, 0.3042, 0]], "relaxed_in": "HSE06+D3", "starting_structure": "a measured one from the Crystallography Open Database"}, "values": {"electronic_permittivity": 2.29, "static_permittivity": 7.4, "refractive_index": 1.514, "birefringence": 0.026, "lowest_optical_vibration_at_Γ_in_cm⁻¹": 50, "highest_vibration_at_Γ_without_the_longitudinal_shift_in_cm⁻¹": 488, "highest_vibration_at_Γ_with_the_longitudinal_shift_in_cm⁻¹": 503}, "notes_on_the_results": {"notes": ["Electronic permittivity ε∞, with the ions held: 2.27 in the plane of a and b and 2.35 along c, with a mean of 2.29. Well below the gap and above the vibrations, the mean gives a refractive index of 1.514, and the birefringence is 0.026, with the higher index for a field along c.", "Born charges in e, as means over directions: Mn +2.35 (principal values +2.10, +2.43 and +2.52), F −1.18 (principal values −1.56, −1.26 and −0.71).", "Static permittivity, with the ions free and the cell held: 7.75 in the plane of a and b and 6.81 along c, with a mean of 7.43. Of the 5.14 that the ions add to the mean, 2.52 comes from the vibration at 154 cm⁻¹ (kinetic energy 74% F and 26% Mn), 1.49 from that at 283 cm⁻¹ (59% F and 41% Mn) and 1.10 from that at 366 cm⁻¹ (82% F and 18% Mn). The polar vibrations' mean frequency, weighted by what each adds and taken over inverse squares, is 197 cm⁻¹.", "Optical vibrations at Γ, without the longitudinal shift, in cm⁻¹: 50, 118, 154* (×2), 228, 238 (×2), 260* (×2), 283*, 326, 338, 366* (×2), 488. Those marked * are infrared-active. The lowest one's kinetic energy is 100% F, and the highest one's 100% F. With the field that a long polar wave brings, the highest frequency in any direction is 503 cm⁻¹, and that vibration's kinetic energy is 69% F and 31% Mn."], "on_the_method": {"caveats": ["D3's coefficients change steeply with this crystal's size, which may have given it a false cell, energy, modulus or magnetic order."]}}, "run_times": {"this_calculation": ["Our DFT code, HSE06+D3 DFPT Γ-point phonons with their ground state (6 atoms, 128 k-points, spin-polarised): 5.5 min on 16 vCPUs (Intel Xeon).", "Our DFT code, HSE06 single point (6 atoms, 54 k-points, spin-polarised): 11 s on 16 vCPUs (Intel Xeon).", "Our DFT code, HSE06 DFPT permittivity and Born charges with their ground state (6 atoms, 54 k-points, spin-polarised): 3.1 min on 16 vCPUs (Intel Xeon).", "Together these used 2.3 vCPU-hours."]}}